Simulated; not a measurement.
{"formula": "Ca2Ir2Ga3Sn", "space_group": "Cm", "property": "electric field gradients and quadrupole couplings", "method": {"name": "r²SCAN", "program": "dft", "known_error": "These runs use's own PAW data, which differ from the ground state's."}, "notes": ["The gradients are for atoms at rest. Vzz is the tensor's principal value of largest size. A coupling is the size of eQVzz/h, for the isotope's tabulated quadrupole moment Q (Stone, IAEA, INDC(NDS)-0833, 2021). A site's number counts its element's sites in the structure's order.", "Spin–orbit coupling is left out, which can move the gradients at and beside Ir and Sn. In our tests it moved some heavy elements' by next to nothing, and Bi's in Bi₂Se₃ by over half."], "caution": "Some of these results are doubtful; see the notes after them.", "values": {"sites": {"Ca1": {"Vzz_1e21_V_per_m2": -3.69, "asymmetry": 0.7, "isotope": "43Ca", "quadrupole_coupling_size_MHz": 3.64, "highest_NQR_line_MHz": 0.739}, "Ca2": {"Vzz_1e21_V_per_m2": -3.53, "asymmetry": 0.93, "isotope": "43Ca", "quadrupole_coupling_size_MHz": 3.48, "highest_NQR_line_MHz": 0.676}, "Ir1": {"Vzz_1e21_V_per_m2": 9.21, "asymmetry": 0.62, "Vzz_axis": "at 45° to its shortest bond (to Ga)", "isotope": "191Ir", "quadrupole_coupling_size_MHz": 182, "highest_NQR_line_MHz": 96.5}, "Ir2": {"Vzz_1e21_V_per_m2": -8.11, "asymmetry": 1.0, "isotope": "191Ir", "quadrupole_coupling_size_MHz": 160, "highest_NQR_line_MHz": 92.3}, "Ga1": {"Vzz_1e21_V_per_m2": 8.87, "asymmetry": 0.17, "isotope": "69Ga", "quadrupole_coupling_size_MHz": 36.7, "highest_NQR_line_MHz": 18.4}, "Ga2": {"Vzz_1e21_V_per_m2": 9.65, "asymmetry": 0.04, "isotope": "69Ga", "quadrupole_coupling_size_MHz": 39.9, "highest_NQR_line_MHz": 20.0}, "Ga3": {"Vzz_1e21_V_per_m2": 9.06, "asymmetry": 0.06, "isotope": "69Ga", "quadrupole_coupling_size_MHz": 37.5, "highest_NQR_line_MHz": 18.8}, "Sn": {"Vzz_1e21_V_per_m2": 12.2, "asymmetry": 0.07}}}, "structure": {"cell": {"a": 10.59, "b": 4.2, "c": 7.206, "beta": 90.28}, "sites": [["Ca", "2a", 0, 0, 0], ["Ca", "2a", 0.1311, 0, 0.5208], ["Ir", "2a", 0.2735, 0, 0.0163], ["Ir", "2a", 0.8474, 0, 0.5273], ["Ga", "2a", 0.3988, 0, 0.7166], ["Ga", "2a", 0.7211, 0, 0.8269], ["Ga", "2a", 0.7211, 0, 0.2141], ["Sn", "2a", 0.4231, 0, 0.3176]], "relaxed_in": "r²SCAN", "starting_structure": "a calculated one from the Open Quantum Materials Database"}, "ground_state": {"method": "r²SCAN", "program": "dft", "energy_above_hull_meV_per_atom": 28, "magnetic_order": "none"}, "notes_on_the_results": {"notes": ["By Löwdin's projections in the DFT code, Ir1's d orbitals hold 8.20 electrons, and dxy + dx²−y² − (dxz + dyz)/2 − dz² is −0.09, with z along the axis of Vzz; Ir2's d orbitals hold 8.20 electrons, and dxy + dx²−y² − (dxz + dyz)/2 − dz² is +0.02, with z along the axis of Vzz. These counts move charge from anions to cations, so they compare only between sites with like neighbours, and to about 0.03 electron. A positive imbalance makes Vzz more positive, but uneven p orbitals, which aren't counted, often outweigh it.", "The gradient at Ir1 and Ir2 is less sure than the known error says.", "At Ca1, Ca2, Ga1, Ga2, Ga3 and Sn, a coarser mesh of k-points may change the gradient by up to a quarter, or by 0.04 × 10²¹ V/m² where it is small.", "Where the asymmetry is near 1, Vzz's sign and axis say little."]}, "run_times": {"this_property": ["r²SCAN single point with electric field gradients (8 atoms, 2,520 k-points): 84 s on 16 vCPUs (Intel Xeon).", "r²SCAN single point with electric field gradients on a coarser k-mesh as a check (8 atoms, 1,296 k-points): 1.9 min on 4 vCPUs (Intel Xeon).", "r²SCAN single point (8 atoms, 576 k-points): 18 s on 16 vCPUs (AMD EPYC).", "Together these used 35 vCPU-minutes."]}}